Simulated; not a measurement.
{"formula": "Ce2O3", "space_group": "P-3m1", "property": "the band gap in LAK, TASK, mTASK or HLE17, semilocal stand-ins for a hybrid", "method": {"name": "a meta-GGA made for gaps, starting from the crystal as relaxed in r²SCAN+U (U = 1 eV on Ce)", "program": "VASP 6.6.1", "settings": {"functional": "mTASK"}, "run_in": "mTASK", "in_general": "Each meta-GGA is self-consistent on the ground state's structure and magnetic order, without spin–orbit coupling. In our tests against measured gaps, mean errors for s–p semiconductors and wide-gap insulators were: TASK +0.1 and −0.5 eV, mTASK +0.4 and +0.5, LAK −0.2 and −2.4, HLE17 −0.3 and −1.7, and r²SCAN −0.6 and −2.5. All were low for oxides with empty d shells, and TASK averaged −0.7 in oxides and fluorides. VASP gives the levels, and our own scripts find the band edges. Any check in GPAW calls Libxc through a wrapper of our own for LAK and HLE17, and makes some of its PAW files afresh.", "caveats": ["In an insulator, potentials of this kind put the f levels of Ce too near the Fermi level. So a real gap that involves them usually comes out too small, and is often missing where the shell holds electrons.", "A structure of 1926 has it in P321. This is the accepted one, in P-3m1."]}, "notes": ["In an insulator, potentials of this kind put the f levels of Ce too near the Fermi level. So a real gap that involves them usually comes out too small, and is often missing where the shell holds electrons."], "values": {"band_gap_in_mTASK_in_eV": 0.92, "excess_of_the_least_direct_gap_over_the_band_gap_in_mTASK_in_eV": 0}, "structure": {"cell": {"a": 3.877, "c": 6.091}, "sites": [["Ce", "2d", "1/3", "2/3", 0.2458], ["O", "1a", 0, 0, 0], ["O", "2d", "1/3", "2/3", 0.6457]], "relaxed_in": "r²SCAN+U (U = 1 eV on Ce)", "starting_structure": "a calculated one from the Materials Project"}, "notes_on_the_results": {"notes": ["Band gap in mTASK, by VASP, on the structure and in the magnetic order that r²SCAN+U gave: 0.92 eV, direct, at K. It has no U, but was started by a run in r²SCAN with one, in the ground state's filling of the f orbitals, and kept that filling.", "Band gap in r²SCAN+U itself, by our DFT code in the ground state: 1.33 eV, direct, at K.", "Moments within atomic spheres in mTASK: Ce 0.94 μB (r²SCAN+U has 0.92)."]}, "run_times": {"this_calculation": ["VASP, mTASK ground state and band-edge search, including its r²SCAN+U start (5 atoms, 144 k-points, spin-polarised): 3.0 min on 16 vCPUs (Intel Xeon)."]}}